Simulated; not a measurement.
{"formula": "BaLa2S4", "space_group": "Pnma", "property": "surface energy and band edges", "of": {"face": "(0 0 1)", "termination": "S, with S at 0.45 Å and Ba at 0.94 Å beneath it as cut"}, "method": {"name": "r²SCAN+rVV10 on a slab, with HSE06 for the band edges that are marked so", "program": "dft", "known_error": "In our tests on ten faces, ionisation energies were on average 0.4 eV off in HSE06 and 0.8 in r²SCAN, and up to 1.1 and 1.7 too low (MgO), and seven faces' affinities 0.3 and 0.4 eV off on average, and up to 0.9 and 1.2; the surface energy is untested."}, "notes": ["The cut breaks 11.6 Ba–S (3.21 to 3.43 Å) and 3.9 La–S (2.97 Å) bonds per nm², for the two new faces together.", "The slab is bare and stoichiometric. A learned potential (PET-OMat) chose its cut and starting positions, from which r²SCAN+rVV10 relaxed it, with its middle held. A reconstruction may have been missed.", "The remaining notes are on the crystal's structure and ground state.", "The gap in r²SCAN+rVV10 is typically 20 to 30% too narrow, by our tests."], "values": {"surface_energy_J_per_m2": 0.66, "ionisation_energy_eV": 6.07, "electron_affinity_eV": 3.87, "ionisation_energy_hse06_eV": 6.4, "electron_affinity_hse06_eV": 3.67, "gap_at_face_eV": 2.2, "tensile_surface_stress_averaged_over_directions_N_per_m": 0.1, "outer_atoms_move_out_from_slab_middle_A": {"S": -0.18}}, "structure": {"cell": {"a": 11.976, "b": 4.318, "c": 14.998}, "sites": [["Ba", "4c", 0.236, 0.25, 0.1559], ["La", "4c", 0.3951, 0.25, 0.3995], ["La", "4c", 0.4379, 0.25, 0.8888], ["S", "4c", -0.0037, 0.25, 0.2815], ["S", "4c", 0.1503, 0.25, 0.5085], ["S", "4c", 0.2253, 0.25, 0.8116], ["S", "4c", 0.4406, 0.25, 0.5855]], "relaxed_in": "r²SCAN+rVV10", "starting_structure": "a calculated one from the Alexandria database", "slab": {"atoms": 56, "thickness_A": 30.0, "surface_cell": {"a": 4.32, "b": 11.98, "gamma": 90.0}}}, "ground_state": {"method": "r²SCAN+rVV10", "program": "dft", "energy_above_hull_meV_per_atom": 0, "magnetic_order": "none"}, "run_times": {"this_property": ["The learned potential PET-OMat, first guess at the structure, which DFT may not use (28 atoms): 11 s on 4 vCPUs (AMD EPYC).", "The learned potential PET-OMat, screening and relaxations of candidate slabs, 4 runs: from 70 s (at most 128 atoms, 1 face) to 7.7 min (at most 128 atoms, 13 faces) on 16 vCPUs (AMD EPYC), summing to 14 min.", "r²SCAN+rVV10 relaxation in a fixed cell, 6 runs (cell with vacuum): from 22 s (28 atoms, 8 k-points, 5 steps) to 2.5 min (84 atoms, 4 k-points, 6 steps) on 16 vCPUs, summing to 6.8 min.", "r²SCAN+rVV10 single point, 5 runs (28 atoms): from 24 s (20 k-points) to 39 s (10 k-points, cell with vacuum) on 4 vCPUs, summing to 2.4 min.", "r²SCAN+rVV10 single point, 7 runs: from 14 s (28 atoms, 30 k-points) to 76 s (56 atoms, 10 k-points, cell with vacuum) on 16 vCPUs, summing to 3.9 min.", "r²SCAN+rVV10 single point with band energies, 3 runs (cell with vacuum): from 94 s to 7.5 min (both of those: 56 atoms, 10 k-points, bands at 21 k-points) on 16 vCPUs, summing to 11 min.", "r²SCAN+rVV10 single point with band energies (28 atoms, 12 k-points, bands at 1 k-point): 25 s on 4 vCPUs (Intel Xeon).", "HSE06 single point with band energies (28 atoms, 12 k-points, bands at 1 k-point): 31 s on 32 vCPUs (AMD EPYC).", "HSE06 single point, 3 runs (cell with vacuum): from 32 s (28 atoms, 3 k-points) to 2.0 min (56 atoms, 3 k-points) on 16 vCPUs (AMD EPYC), summing to 3.4 min.", "Together these used 11 vCPU-hours.", "These runs were for 3 cuts of its faces together."]}}